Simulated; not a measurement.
{"material": "Pm-3m YbIn(110) on P2₁3 CoSi(110)", "family": "joints between two conductors", "design": {"substrate": "CoSi", "film": "YbIn", "fit": 1}, "method": "One abrupt interface between two stoichiometric slabs in vacuum, at 0 K, with the film strained to the substrate. Indices are on the axes of each space group's standard setting. Each crystal was relaxed beforehand in r²SCAN+rVV10 in VASP. The learned potential PET-MAD ranked its faces and endings, and with D3 chose the arrangement, and but for magnetic metals and some other magnets set the film's thinning and inner displacements and each slab's far face, which DFT holds as they are. r²SCAN+rVV10 in our DFT code (PAW, 480 eV, dipole correction) relaxed up to 6 Å on each side of the interface, and the same atoms of each slab alone, for up to three pairs of endings. The values are those of the pair with the highest work of separation less the cost of its two cuts, which is the potential's less what the bare slabs gain in DFT.", "check_against_measurements": {"summary": "The works were compared with published values for 30 pairs. The 6 pairs of solid elements, whose values rest on estimated surface energies, were 0.27 J/m² off (root mean square), but the 24 of a metal on a carbide, nitride or boride, mostly measured as liquid drops and then raised by 28% (the median by which the solid metals' calculated surface energies exceed their liquids' measured surface tensions), were 1.3 J/m² too high on average, and their differences hardly beat predicting none (1.15 against 1.26 J/m²). The work functions of 41 faces, nearly all of elements, were 0.31 eV off, and 0.11 eV too low on average. Works between other compounds, and the distance, are unchecked. About a fifth of the library was added after this comparison: most of its magnets, ordered alloys and semimetals, every crystal of over 24 atoms, and those with Pr, Nd or a noble gas.", "properties": {"work of separation": {"bar": "missed, with an error in a change of 1.18 J/m², against a bar of 0.45 and 1.44 for predicting no change", "least_change_taken_as_resolved": "1.45 J/m²"}, "contact potential": {"bar": "missed, with an error in a change of 0.41 eV, against a bar of 0.30 and 0.82 for predicting no change", "least_change_taken_as_resolved": "0.45 eV"}}}, "warnings": ["Nothing tests how far the two crystals would react in time, or whether this interface could be grown. Other faces, endings or oxygen contents can give very different values."], "caution": "Some of these results are doubtful; see the notes after them.", "substrate": {"formula": "CoSi", "space_group": "P2_13", "lattice_lengths_A": [4.376, 4.376, 4.376], "face": "(110)", "cells_in_the_ending": 1, "outer_planes_before_relaxing": "Si, CoSi at 0.6 Å, Co₂ at 1.4 Å, CoSi at 2.1 Å", "on_the_relaxed_bare_face": "each element's outermost atom lies at a depth of 0.0 Å for Si and 0.6 Å for Co", "bare_work_function_eV": 5.1}, "film": {"formula": "YbIn", "space_group": "Pm-3m", "lattice_lengths_A": [3.741, 3.741, 3.741], "face": "(110)", "cells_in_the_ending": 1, "outer_planes_before_relaxing": "YbIn, YbIn at 2.6 Å", "on_the_relaxed_bare_face": "each element's outermost atom lies at a depth of 0.0 Å for Yb and 0.5 Å for In", "note": "The lattice lengths are the unstrained crystal's, and the bare levels the strained film's.", "bare_work_function_eV": 3.27}, "fit": "3 cells of YbIn(110) on 2 of CoSi(110), with [1-11] along [1-10], in 54.2 Å² and 94 atoms; the film is strained by −4.5% and −4.5% in the plane and +2.0% along its normal", "values": {"work_of_separation_J_per_m2": 2.35, "shortest_distance_across_A": 2.58, "contact_potential_eV": -1.83}, "standard_errors": {}, "definitions": {"work_of_separation_J_per_m2": "The energy to part the interface into two relaxed slabs, with the film still strained.", "shortest_distance_across_A": "The shortest distance between an atom of the substrate and one of the film.", "contact_potential_eV": "The film's work function less the substrate's, on the bare faces that join."}, "search": ["the learned potential PET-MAD, with D3's dispersion, relaxed 32 placings, and has a work of separation of 2.20 J/m² for this one", "CoSi ends, before relaxing and in one cell of its face, in Si, CoSi at 0.6 Å, Co₂ at 1.4 Å, CoSi at 2.1 Å", "YbIn ends, before relaxing and in one cell of its face, in YbIn, YbIn at 2.6 Å", "the potential has no spin, and was given Ca in place of Yb"], "other_endings": [], "bonding": "shortest distance across 2.58 Å (In–Si, the film's atom first); contacts within 1.17 times their covalent radii and 0.7 Å of both atoms' shortest: In–Si 9.2 per nm² at 2.58–2.94 Å, Yb–Co 7.4 per nm² at 2.72–3.49 Å, In–Co 7.4 per nm² at 2.73–3.11 Å, Yb–Si 12.9 per nm² at 2.75–3.31 Å", "structure": {"cell_A": [[0.0, 6.188, 0.0], [-8.752, 0.0, 0.0], [0.0, 0.0, 40.32]], "symbols": "Si Co Si Co Co Co Si Si Si Co Si Co Co Co Si Si Si Co Si Co Co Co Si Si Si Co Si Co Co Co Si Si Si Co Si Co Co Co Si Si Si Co Si Co Co Co Si Si Si Co Si Co Co Co Si Si Si Co Si Co Co Co Si Si Yb In Yb In Yb In Yb In Yb In Yb In Yb In Yb In Yb In Yb In Yb In Yb In Yb In Yb In Yb In", "substrate_atoms": 64, "positions_from_the_learned_potential_A": [[-1.73, 6.06, 7.38], [-3.89, 5.53, 7.95], [-2.64, 3.65, 7.93], [-0.49, 3.16, 8.59], [-2.63, 1.53, 8.76], [-1.72, 5.31, 9.51], [-0.4, 1.01, 9.27], [-3.97, 4.65, 10.02], [-1.78, 3.07, 10.39], [-3.91, 2.43, 10.98], [-2.6, 0.59, 10.96], [-0.47, 0.0, 11.63], [-2.65, 4.64, 11.88], [-1.72, 2.2, 12.52], [-0.41, 4.06, 12.5], [-3.97, 1.55, 13.08], [-1.78, 0.0, 13.47], [-3.91, 5.53, 14.04], [-2.59, 3.67, 14.06], [-0.46, 3.09, 14.7], [-2.65, 1.55, 14.93], [-1.71, 5.31, 15.59], [-0.42, 0.96, 15.61], [-3.96, 4.66, 16.15], [-1.76, 3.08, 16.58], [-3.9, 2.42, 17.05], [-2.57, 0.55, 17.28], [-0.45, 0.04, 17.86], [-2.68, 4.59, 17.95], [-1.72, 2.22, 18.7], [-0.48, 4.16, 18.76], [-3.98, 1.63, 19.17], [-6.1, 6.06, 7.38], [-8.27, 5.53, 7.95], [-7.01, 3.65, 7.93], [-4.86, 3.16, 8.59], [-7.01, 1.53, 8.76], [-6.1, 5.31, 9.51], [-4.78, 1.01, 9.27], [-8.34, 4.65, 10.02], [-6.16, 3.07, 10.39], [-8.29, 2.43, 10.98], [-6.97, 0.59, 10.96], [-4.84, 0.0, 11.63], [-7.03, 4.64, 11.88], [-6.1, 2.2, 12.52], [-4.79, 4.06, 12.5], [-8.34, 1.55, 13.08], [-6.15, 0.0, 13.47], [-8.29, 5.53, 14.06], [-6.98, 3.67, 14.05], [-4.84, 3.09, 14.68], [-7.04, 1.54, 14.93], [-6.11, 5.3, 15.57], [-4.78, 0.96, 15.58], [-8.37, 4.66, 16.2], [-6.17, 3.12, 16.5], [-8.29, 2.44, 17.09], [-6.99, 0.52, 17.18], [-4.82, 0.0, 17.77], [-7.08, 4.59, 18.01], [-6.08, 2.16, 18.51], [-4.83, 4.04, 18.56], [-8.24, 1.71, 19.18], [-3.35, 4.53, 32.94], [-3.35, 1.44, 32.18], [-4.8, 0.39, 29.43], [-1.88, 5.55, 30.14], [-3.34, 4.52, 26.81], [-3.34, 1.43, 26.81], [-4.91, 0.31, 23.8], [-1.94, 5.64, 24.06], [-3.11, 4.77, 20.8], [-3.05, 1.65, 21.61], [-0.43, 0.4, 32.94], [-0.43, 3.5, 32.18], [-1.88, 2.46, 29.43], [-7.71, 1.42, 30.14], [-0.42, 0.4, 26.81], [-0.42, 3.49, 26.81], [-1.85, 2.56, 24.18], [-7.75, 1.39, 24.07], [-0.15, 6.17, 21.3], [-0.52, 3.09, 21.39], [-6.26, 2.47, 32.94], [-6.26, 5.56, 32.18], [-7.72, 4.52, 29.43], [-4.8, 3.49, 30.14], [-6.26, 2.46, 26.81], [-6.26, 5.55, 26.81], [-7.73, 4.48, 24.1], [-4.75, 3.45, 24.07], [-6.17, 2.94, 21.21], [-6.06, 6.07, 20.14]], "relaxed_positions_A": [[-1.73, 6.06, 7.38], [-3.89, 5.53, 7.95], [-2.64, 3.65, 7.93], [-0.49, 3.16, 8.59], [-2.63, 1.53, 8.76], [-1.72, 5.31, 9.51], [-0.4, 1.01, 9.27], [-3.97, 4.65, 10.02], [-1.78, 3.07, 10.39], [-3.91, 2.43, 10.98], [-2.6, 0.59, 10.96], [-0.47, 0.0, 11.63], [-2.65, 4.64, 11.88], [-1.72, 2.2, 12.52], [-0.41, 4.06, 12.5], [-3.97, 1.55, 13.08], [-1.78, 0.0, 13.47], [-3.91, 5.54, 14.06], [-2.6, 3.67, 14.07], [-0.46, 3.1, 14.7], [-2.65, 1.55, 14.96], [-1.72, 5.31, 15.62], [-0.42, 0.97, 15.62], [-3.96, 4.67, 16.16], [-1.77, 3.09, 16.58], [-3.9, 2.44, 17.07], [-2.58, 0.55, 17.28], [-0.45, 0.04, 17.89], [-2.71, 4.58, 18.0], [-1.73, 2.23, 18.72], [-0.51, 4.18, 18.82], [-3.97, 1.65, 19.19], [-6.1, 6.06, 7.38], [-8.27, 5.53, 7.95], [-7.01, 3.65, 7.93], [-4.86, 3.16, 8.59], [-7.01, 1.53, 8.76], [-6.1, 5.31, 9.51], [-4.78, 1.01, 9.27], [-8.34, 4.65, 10.02], [-6.16, 3.07, 10.39], [-8.29, 2.43, 10.98], [-6.97, 0.59, 10.96], [-4.84, 0.0, 11.63], [-7.03, 4.64, 11.88], [-6.1, 2.2, 12.52], [-4.79, 4.06, 12.5], [-8.34, 1.55, 13.08], [-6.15, 0.0, 13.47], [-8.29, 5.54, 14.07], [-6.99, 3.67, 14.06], [-4.84, 3.09, 14.69], [-7.04, 1.54, 14.95], [-6.12, 5.3, 15.61], [-4.79, 0.96, 15.6], [-8.36, 4.66, 16.22], [-6.18, 3.12, 16.52], [-8.3, 2.45, 17.12], [-7.0, 0.51, 17.2], [-4.82, 0.0, 17.81], [-7.1, 4.57, 18.08], [-6.09, 2.14, 18.54], [-4.85, 4.04, 18.61], [-8.24, 1.72, 19.21], [-3.32, 4.53, 32.8], [-3.32, 1.44, 32.04], [-4.78, 0.4, 29.29], [-1.86, 5.55, 29.99], [-3.32, 4.53, 26.66], [-3.32, 1.43, 26.66], [-4.91, 0.3, 23.73], [-1.92, 5.62, 23.93], [-3.12, 4.68, 20.79], [-3.03, 1.57, 21.59], [-0.41, 0.41, 32.8], [-0.4, 3.5, 32.04], [-1.86, 2.46, 29.29], [-7.69, 1.43, 29.99], [-0.4, 0.4, 26.66], [-0.4, 3.5, 26.66], [-1.85, 2.54, 24.16], [-7.73, 1.42, 23.88], [-0.21, 6.17, 21.21], [-0.51, 3.11, 21.44], [-6.24, 2.47, 32.8], [-6.24, 5.57, 32.04], [-7.69, 4.53, 29.29], [-4.77, 3.49, 29.99], [-6.23, 2.47, 26.66], [-6.23, 5.56, 26.66], [-7.68, 4.51, 23.98], [-4.72, 3.45, 23.89], [-6.19, 2.91, 21.16], [-6.03, 6.03, 20.25]], "largest_force_eV_per_A": 0.021}, "notes_on_the_results": {"warnings": ["In the joined cell, through much of the slab of YbIn, some distances between neighbours have changed by about 0.5 Å beyond any strain, so it may no longer have the structure that is named."]}, "run_times": ["structure search with the learned potential PET-MAD and D3 (94 atoms): 172 s on 16 vCPUs (AMD EPYC).", "r²SCAN+rVV10 relaxation of a slab in our DFT code, 2 runs (30 to 94 atoms): 274 to 2,375 s each on 16 vCPUs (Intel Xeon).", "r²SCAN+rVV10 single point of a slab in our DFT code, 2 runs (30 to 94 atoms): 194 to 1,624 s each on 16 vCPUs (Intel Xeon).", "r²SCAN+rVV10 relaxation of a slab in our DFT code (64 atoms): 50 s on 16 vCPUs (AMD EPYC).", "r²SCAN+rVV10 single point of a slab in our DFT code (64 atoms): 40 s on 16 vCPUs (AMD EPYC)."]}